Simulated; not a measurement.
{"series": "MoBr3* → MoBr2* + Br*, on the clean faces of conductors", "what_changes": "the face", "about": "These values are gathered from the members' own records, and the series may have further members that aren't given here. A pair of members is compared in the methods that have both. The methods disagree on it if two put it in opposite orders, each by more than any stated margin, and it's otherwise too close to tell if one is within that margin. Signs are counted likewise. A percentage is null where the mean size is within the margin. Agreement between methods doesn't show that they're right.", "quantities": [{"quantity": "the reaction's energy, in eV", "methods_and_checks": ["Plane-wave PAW DFT. rev-vdW-DF2 made the structures and vibrations, from starts that learned potentials proposed, and r²SCAN+rVV10, optB88-vdW and RPBE are single points on those structures. optB88-vdW is close kin to rev-vdW-DF2, so their agreement shows little, and RPBE has no dispersion, so it binds large fragments too weakly. A star marks what is adsorbed. Each fragment is alone in its cell on a clean face, where a film that grows is crowded and rough. Energies are electronic, with no zero-point energy unless they say so. Against 9 binding energies of H, O and small molecules on Ru, Rh and Ir, derived from measurements, the mean absolute error was 0.33 eV (29% of the mean size) in rev-vdW-DF2, 0.49 (43%) in r²SCAN+rVV10, 0.33 (29%) in optB88-vdW and 0.29 (25%) in RPBE. In rev-vdW-DF2, all of them were too strong. RPBE's error is mostly that of NH₃ and two alkanes, which it binds too weakly or not at all. In rev-vdW-DF2, 7 differences between them of over 0.2 eV (0.61 on average) were 25% off, and 100% had the right sign. So rev-vdW-DF2 missed our pass mark (0.2 eV and 25%, with differences under 50% off and 85% right in sign). Trends between faces are barely tested. No measured case had a halogen, a precursor or a large ligand, or was on Mo or a compound. In all 26 whole reactions that were checked against tabulated enthalpies (of metal halides, carbonyls and RuO₄), all four methods put the way from the gaseous precursor to the film too far uphill, by a mean 1.6 to 1.9 eV a molecule (47% to 57% of the mean size). Their spread doesn't show this error, and how it's shared among the steps is unknown."], "members": [{"member": "Mo(111)", "rev-vdW-DF2": -0.17, "r²SCAN+rVV10": -0.14, "optB88-vdW": -0.24, "RPBE": -0.46}, {"member": "Mo(321)", "rev-vdW-DF2": -1.72, "r²SCAN+rVV10": -1.81, "optB88-vdW": -1.68, "RPBE": -1.88}, {"member": "Mo₃Si(110)", "rev-vdW-DF2": 0.01, "r²SCAN+rVV10": 0.03, "optB88-vdW": 0.02, "RPBE": -0.09}, {"member": "Mo₅Si₃(110)", "rev-vdW-DF2": -0.35, "r²SCAN+rVV10": -0.41, "optB88-vdW": -0.33, "RPBE": -0.2}, {"member": "hexagonal MoSi₂(10-11)", "note": "MoBr3* moves an atom of the slab by 1.16 Å, so it doesn't simply lie on the face as that was cut. Br* moves an atom of the slab by 0.8 Å, so it doesn't simply lie on the face as that was cut.", "rev-vdW-DF2": -0.47, "r²SCAN+rVV10": -0.62, "optB88-vdW": -0.42, "RPBE": -0.57}, {"member": "tetragonal MoSi₂(110)", "r²SCAN+rVV10": 0.09, "optB88-vdW": 0.08, "RPBE": 0.04}, {"member": "tetragonal MoSi₂(112)", "rev-vdW-DF2": -0.36, "r²SCAN+rVV10": -0.48, "optB88-vdW": -0.38, "RPBE": -0.57}]}, {"quantity": "the barrier, as the rise from the reactants to the highest of them, the top and the products, in eV", "methods_and_checks": ["Plane-wave PAW DFT. rev-vdW-DF2 made the structures and vibrations, from starts that learned potentials proposed, and r²SCAN+rVV10, optB88-vdW and RPBE are single points on those structures. optB88-vdW is close kin to rev-vdW-DF2, so their agreement shows little, and RPBE has no dispersion, so it binds large fragments too weakly. A star marks what is adsorbed. Each fragment is alone in its cell on a clean face, where a film that grows is crowded and rough. Energies are electronic, with no zero-point energy unless they say so. Against 15 barriers of small molecules on Ru, Rh, Ir and NiAl, derived from measurements (three are those of functionals that match molecular beams, one of them RPBE), the mean absolute error was 0.41 eV (46% of the mean size) in rev-vdW-DF2, 0.50 (55%) in r²SCAN+rVV10, 0.35 (39%) in optB88-vdW and 0.16 (18%) in RPBE. On average rev-vdW-DF2 put the 7 from the gas 0.56 eV (77%) too low, the 5 splittings on the surface 0.29 eV (31%) too low and the 3 recombinations 0.28 eV (22%) too high. In rev-vdW-DF2, 29 differences between them of over 0.2 eV (0.87 on average) were 58% off, and 86% had the right sign. So rev-vdW-DF2 missed our pass mark (0.2 eV and 25%, with differences under 50% off and 85% right in sign). RPBE met it. Trends between faces are barely tested. No measured case had a halogen, a precursor or a large ligand, or was on Mo or a silicide. In all 26 whole reactions that were checked against tabulated enthalpies (of metal halides, carbonyls and RuO₄), all four methods put the way from the gaseous precursor to the film too far uphill, by a mean 1.6 to 1.9 eV a molecule (47% to 57% of the mean size). Their spread doesn't show this error, and how it's shared among the steps is unknown."]}]}